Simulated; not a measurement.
{"formula": "Sr2LaGa11O20", "space_group": "Cm", "property": "relaxed structure and formation energy", "method": {"name": "r²SCAN", "program": "dft", "known_error": "On oxides and halides in our tests, it missed measured formation enthalpies by 0.07 eV per atom and volumes by 1% on average. Its competing phases and elements may have used any of our builds. Put on one zero, their energies agreed within 0.13 meV per atom in nine of ten, but about one magnetic run in fifty ended in another state."}, "notes": ["A learned potential took the relaxation's first steps, and DFT finished it. No distortion of lower symmetry was looked for, except any that an order of spins or orbitals brings, so the crystal may be unstable against one.", "The hull is built from a list of measured and predicted phases of these elements, in the same method. Most of those were relaxed by a learned potential and then loosely by DFT, which in a few left the potential's cell as it was.", "A label such as Sr1 counts that element's sites, in the structure's order.", "Our list of phases has no other structure of this formula, so none was compared.", "The relaxed crystal is itself among the listed phases, one from the Materials Project.", "The gap in r²SCAN is typically 20 to 30% too narrow, by our tests."], "values": {"formation_energy_eV_per_atom": -2.368, "energy_above_hull_meV_per_atom": 8, "cohesive_energy_eV_per_atom": 5.18, "band_gap_eV": 3.46, "gap_is_direct": false, "least_direct_gap_eV": 3.5, "density_g_per_cm3": 5.39, "volume_Å3_per_atom": 12.69, "magnetic_order": "none", "dimensions_of_bonding": 3, "is_polar": true, "nearest_neighbours_Å": {"Ga–O": 1.81, "La–O": 2.33, "Sr–O": 2.44}, "neighbours": {"Sr1": "7 O at 2.44 to 2.87 Å [3 more O at 3.51 to 3.56 Å]", "Sr2": "7 O at 2.46 to 3.11 Å [5 more O at 3.54 to 3.56 Å]", "La": "7 O at 2.33 to 2.77 Å [1 more O at 3.23 Å]", "Ga1 and Ga4": "6 O at 1.90 to 2.08 Å [GaO₆ octahedron, angles 81 to 98°]", "Ga2, Ga3, Ga5 and Ga6": "4 O at 1.81 to 1.88 Å [GaO₄ tetrahedron, angles 101 to 124°]", "O1": "2 Ga at 1.83 Å (119° apart) and 2 Sr at 2.50 and 3.11 Å", "O2 and O5": "2 Ga at 1.81 to 1.82 Å (123 to 131° apart) and 1 Sr at 2.46 to 2.54 Å", "O3": "3 Ga (1 at 1.93 and 2 at 2.08 Å) and 1 La at 2.33 Å", "O4": "3 Ga (1 at 1.90 and 2 at 2.00 Å) and 1 Sr at 2.44 Å", "O6": "2 Ga at 1.84 Å (128° apart) and 1 La at 2.44 Å", "O7": "2 Ga at 1.85 Å (117° apart) and 2 Sr at 2.65 and 2.68 Å", "O8": "3 Ga (1 at 1.83, 1 at 1.98 and 1 at 2.07 Å) and 1 La at 2.77 Å", "O9 and O11": "3 Ga at 1.84 to 1.96 Å", "O10": "3 Ga (1 at 1.82, 1 at 1.95 and 1 at 2.02 Å) and 1 Sr at 2.87 Å", "O12": "2 Ga at 1.84 and 1.88 Å (117° apart), 1 La at 2.63 Å and 1 Sr at 2.93 Å"}, "shortest_distances_of_other_pairs_Å": {"Ga–Ga": 2.96, "Sr–Ga": 3.49, "La–Ga": 3.51}, "lowest_mixture_of_other_formulas": [{"formula": "SrGa12O19", "space_group": "P6_3mc", "share_of_atoms": 0.565, "formation_energy_eV_per_atom": -2.172, "structure_is_from": "the Materials Project"}, {"formula": "SrLaGa3O7", "space_group": "Cmm2", "share_of_atoms": 0.353, "formation_energy_eV_per_atom": -2.684, "structure_is_by_analogy": true}, {"formula": "SrGa2O4", "space_group": "P2_1/c", "share_of_atoms": 0.082, "formation_energy_eV_per_atom": -2.46, "structure_is_from": "the Materials Project"}], "energy_above_that_mixture_meV_per_atom": 8}, "structure": {"cell": {"a": 15.292, "b": 11.657, "c": 5.089, "beta": 108.03}, "sites": [["Sr", "2a", -0.004, 0, 0.0175], ["Sr", "2a", 0.2738, 0, 0.2961], ["La", "2a", 0.5632, 0, 0.5754], ["Ga", "2a", 0.7781, 0, 0.2927], ["Ga", "4b", 0.1384, 0.1353, 0.6445], ["Ga", "4b", 0.1421, 0.2829, 0.1303], ["Ga", "4b", 0.28, 0.3675, 0.7909], ["Ga", "4b", 0.4203, 0.2861, 0.4495], ["Ga", "4b", 0.4235, 0.1372, 0.9317], ["O", "2a", 0.1935, 0, 0.7876], ["O", "2a", 0.3811, 0, 0.7705], ["O", "2a", 0.7083, 0, 0.9053], ["O", "2a", 0.8433, 0, 0.678], ["O", "4b", 0.0206, 0.1344, 0.6529], ["O", "4b", 0.0421, 0.3642, 0.9158], ["O", "4b", 0.1352, 0.1395, 0.2789], ["O", "4b", 0.1952, 0.3836, 0.4101], ["O", "4b", 0.2044, 0.2479, 0.8809], ["O", "4b", 0.3552, 0.3822, 0.1761], ["O", "4b", 0.3572, 0.2492, 0.6983], ["O", "4b", 0.4325, 0.1414, 0.3013]], "relaxed_in": "r²SCAN", "before_relaxation": {"source": "a calculated one from the Materials Project", "space_group": "Cm", "cell": {"a": 15.533, "b": 11.813, "c": 5.166, "beta": 108.43}, "sites": [["Sr", "2a", 0, 0, 0], ["Sr", "2a", 0.2755, 0, 0.2903], ["La", "2a", 0.564, 0, 0.5902], ["Ga", "2a", 0.7791, 0, 0.2924], ["Ga", "4b", 0.1374, 0.1358, 0.637], ["Ga", "4b", 0.1429, 0.2837, 0.1277], ["Ga", "4b", 0.281, 0.3676, 0.7896], ["Ga", "4b", 0.4196, 0.285, 0.4499], ["Ga", "4b", 0.4239, 0.136, 0.9382], ["O", "2a", 0.1882, 0, 0.7905], ["O", "2a", 0.3767, 0, 0.7794], ["O", "2a", 0.7083, 0, 0.8995], ["O", "2a", 0.8449, 0, 0.6813], ["O", "4b", 0.0204, 0.1368, 0.6493], ["O", "4b", 0.042, 0.3672, 0.9213], ["O", "4b", 0.1368, 0.1396, 0.2752], ["O", "4b", 0.1978, 0.3837, 0.4054], ["O", "4b", 0.2018, 0.2502, 0.8703], ["O", "4b", 0.3547, 0.3814, 0.1775], ["O", "4b", 0.3596, 0.2492, 0.7057], ["O", "4b", 0.4317, 0.1393, 0.3065]]}}, "notes_on_the_results": {"notes": ["Through its 7 O, Sr1 shares edges with 1 Sr and 3 Ga, and corners with 11 Ga. Through its 7 O, Sr2 shares edges with 1 Sr, 1 La and 2 Ga, and corners with 2 Sr and 10 Ga. Through its 7 O, La shares edges with 1 Sr and 3 Ga, and corners with 11 Ga. Through its 4 to 6 O, each Ga shares edges with 0 to 1 Sr, 0 to 1 La and 0 to 4 Ga, and corners with 0 to 3 Sr, 0 to 2 La and 4 to 6 Ga (Ga–O–Ga 108 to 137°).", "The formation energy is relative to fcc Sr (ferromagnetic in r²SCAN, unlike the real metal; the moments lower that metal by about 8 meV per Sr atom), double hcp La, α-Ga and O₂ molecules.", "No moments survive from a start with parallel spins.", "The band gap is indirect, from the zone-boundary point k = (0, 0, 0.5) to Γ. The least direct gap lies at Γ. Here k is in the reciprocal axes of the conventional cell."]}, "run_times": {"relaxation_and_ground_state": ["The learned potential PET-MAD, first guess at the structure, which DFT may not use (34 atoms): 24 s on 4 vCPUs (AMD EPYC).", "r²SCAN single point (34 atoms, 24 k-points, spin-polarised): 17 s on 16 vCPUs (AMD EPYC).", "r²SCAN single point (34 atoms, 96 k-points): 2.0 min on 4 vCPUs (Intel Xeon Platinum 8259CL).", "r²SCAN relaxation (34 atoms, 24 k-points, 7 steps): 49 s on 4 vCPUs (AMD EPYC).", "r²SCAN single point with band energies (34 atoms, 24 k-points, bands at 76 k-points): 2.0 min on 4 vCPUs (Intel Xeon Platinum 8488C).", "r²SCAN single point with band energies (34 atoms, 24 k-points, bands at 15 k-points): 10 s on 16 vCPUs (AMD EPYC 9R45).", "Together these used 28 vCPU-minutes."]}}